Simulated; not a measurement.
{"formula": "AlAs", "space_group": "F-43m", "property": "a dopant's or impurity's charge states, levels and formation energy", "of": {"defect": "interstitial Cr"}, "series": ["Guests between the atoms in AlAs (F-43m)", "Cr between the atoms in different crystals"], "results": {"r²SCAN": {"method": {"name": "r²SCAN supercell at one k-point, searched from several starting structures in PBEsol, corrected for its size, and set against HSE06's band edges, with the energies of the states that are stable or nearly so from a larger supercell of 128 atoms", "program": "VASP 6.6.1 for the supercells and the alignment of the band edges, and our DFT code for the host's permittivities, gap in HSE06 and competing phases, with our own scripts for the search, the relaxations and the size correction", "known_error": "As it's run here, against 10 measured levels of interstitials (all in Si or Ge), this method was 0.08 eV off on average, or 7% of the gap (18% at worst), where guessing mid-gap is 27% off. Any that it didn't find in the gap (2) count as at its edge. That passed our mark. The tests of the method as it's run here weren't blind: the calculation, and our rules for which values count, were refined after results on those cases had been seen, though nothing was fitted to them. Formation energies were checked only for 8 interstitial 3d metals in Si, and were 0.43 eV (16%) from measured ones on average, and mostly too low.", "formation_energies": "They are VASP's, all raised by 0.03 eV, which is our DFT code's difference from it on single points at a charge of +1, each with its own elements. That is because VASP's PAW files here are lighter."}, "values": {"host_band_gap_in_HSE06_eV": 2.09, "stable_charges": [2, 1, 0], "further_charges_may_be_stable": true, "transition_levels": [{"charges": "+2/+1", "above_valence_band_eV": 0.14, "below_conduction_band_eV": 1.95}, {"charges": "+1/0", "above_valence_band_eV": null, "below_conduction_band_eV": null}], "formation_energy_with_fermi_level_at_valence_band_top_eV": {"+3": 0.95, "+2": 0.46, "+1": 0.59, "0": null}, "formation_energy_with_fermi_level_in_mid_gap_eV": 1.64, "growth_for_these_energies": {"favours_the_defect": "most", "chemical_potentials_from_elements_at_0_K_eV": {"Cr": -0.02}, "in_equilibrium_with": ["solid Cr₄Al from Alexandria", "solid CrAs from the Materials Project"]}, "unpaired_electrons": {"+2": 4, "+1": 5}}, "bader_charges": {"method": "Bader's partition of r²SCAN's density in our DFT code, on VASP's structures and spins, in units of e. They are usually much smaller than formal charges.", "by_the_cell's_charge": {"+2": {"guest": 0.84, "nearest_neighbours": [{"element": "Al", "count": 6, "mean_charge": 2.09, "in_the_perfect_crystal": 2.11}, {"element": "As", "count": 4, "mean_charge": -2.01, "in_the_perfect_crystal": -2.11}]}, "+1": {"guest": 0.69, "nearest_neighbours": [{"element": "Al", "count": 6, "mean_charge": 2.09, "in_the_perfect_crystal": 2.11}, {"element": "As", "count": 4, "mean_charge": -2.11, "in_the_perfect_crystal": -2.11}]}}}, "second_code": {"method": "Our DFT code repeated the stable states in r²SCAN as single points on VASP's structures and spins, with its own PAW files and its own energies of the elements. It then searched each for a lower electronic state, with the spin free and the atoms held. The structures, the band edges, any change in a larger supercell and any hydrogen-like estimate are taken from the first calculation, so those aren't checked.", "levels_above_valence_band": {"(+2/+1)": {"VASP_eV": 0.14, "dft_eV": 0.15, "difference_as_percent_of_the_gap": 0.7}}, "formation_energy_from_the_elements_in_mid_gap": {"VASP_eV": 1.59, "dft_eV": 1.62, "difference_as_percent": 1.6}, "search_by_charge": {"+2": "It found no state more than 0.05 eV lower.", "+1": "It found no state more than 0.05 eV lower."}}}, "HSE06": {"method": {"name": "HSE06 supercell at one k-point, with the atoms relaxed from where r²SCAN left them after a search in PBEsol, and corrected for its size, with r²SCAN's changes of energy in a larger supercell of 128 atoms", "program": "Our DFT code, after the semilocal runs in VASP 6.6.1, with our own scripts for the search, the relaxations and the size correction", "known_error": "As it's run here, against 9 measured levels of interstitials (all in Si or Ge), this method was 0.13 eV off on average, or 12% of the gap (28% at worst), where guessing mid-gap is 26% off. Any that it didn't find in the gap (2) count as at its edge. That missed our pass mark, since it lacked over a fifth of the levels. It gave no value for 1 more. The tests of the method as it's run here weren't blind: the calculation, and our rules for which values count, were refined after results on those cases had been seen, though nothing was fitted to them."}, "values": {"host_band_gap_eV": 2.09, "stable_charges": [2, 1, 0], "further_charges_may_be_stable": true, "transition_levels": [{"charges": "+2/+1", "above_valence_band_eV": 0.01, "below_conduction_band_eV": 2.08}, {"charges": "+1/0", "above_valence_band_eV": null, "below_conduction_band_eV": null}]}}, "DD-RSH-CAM": {"method": {"name": "DD-RSH-CAM supercell at one k-point, with the atoms relaxed from where r²SCAN left them after a search in PBEsol, and corrected for its size, with r²SCAN's changes of energy in a larger supercell of 128 atoms", "program": "Our DFT code, after the semilocal runs in VASP 6.6.1, with our own scripts for the search, the relaxations and the size correction", "known_error": "As it's run here, against 9 measured levels of interstitials (all in Si or Ge), this method was 0.23 eV off on average, or 20% of the gap (54% at worst), and mostly too high, where guessing mid-gap is 26% off. Any that it didn't find in the gap (2) count as at its edge. That missed our pass mark, since it lacked over a fifth of the levels. It gave no value for 1 more. The tests of the method as it's run here weren't blind: the calculation, and our rules for which values count, were refined after results on those cases had been seen, though nothing was fitted to them."}, "values": {"host_band_gap_eV": 2.23, "stable_charges": [2, 1, 0], "further_charges_may_be_stable": true, "transition_levels": [{"charges": "+2/+1", "above_valence_band_eV": 0.18, "below_conduction_band_eV": 2.05}, {"charges": "+1/0", "above_valence_band_eV": null, "below_conduction_band_eV": null}]}}}, "formation_energy_from_the_elements_in_mid_gap": {"about": "The guest comes from its element at 0 K, and any atom that it replaces returns to its own, so no compound limits their chemical potentials. The Fermi level is in the middle of HSE06's gap, and each method has its own lowest charge there. The elements have r²SCAN's structures and magnetic orders in each method, but for weak moments and moves worth under 0.05 eV, and any change that r²SCAN found in a larger supercell is added in each. Unless it's noted otherwise, the r²SCAN and rev-vdW-DF2 values are VASP's, shifted by our DFT code's difference from it on single points in r²SCAN. The HSE06 value comes from the same code and supercells as its levels, with no dispersion forces. The rev-vdW-DF2 value comes from single points in VASP on r²SCAN's structures and spins, at each charge within 0.5 eV of the lowest in r²SCAN. HSE06's and rev-vdW-DF2's formation energies haven't been checked against measurements.", "r²SCAN": {"program": "VASP, shifted towards our DFT code", "charge": 1, "energy_eV": 1.62}, "HSE06": {"no_value": "It isn't settled in this method."}, "rev-vdW-DF2": {"program": "VASP, shifted towards our DFT code", "charge": 1, "energy_eV": 2.1}, "agreement": {"on_the_sign": "they agree", "spread_eV": 0.48, "spread_as_percent_of_the_mean_size": 26}}, "explaining_quantities": {"about": "These are for the first supercell, and the charges that came out stable, except those whose energy is only an estimate. Each functional relaxes from the last one's structure, and stops once it's predicted to gain under 8 meV more (16 in r²SCAN, after its first step), so distances may be a few hundredths of an Å off its own minimum, or still the last one's. One k-point can split bonds that should be equal, by as much as 6% for a soft centre in a narrow gap, and so a splitting of that size doesn't show a real distortion. A guest's move off its site may be false too. Orbitals are Kohn–Sham ones at the supercell's one k-point, which misses the band edges, and count from that functional's own valence-band top with no correction for the cell's charge, so they aren't transition levels. The nearest atoms needn't all be bonded.", "host_band_edges_on_r²SCAN's_structure_with_the_mean_potentials_aligned": {"r²SCAN": {"valence_band_top_eV": 0.0, "conduction_band_bottom_eV": 1.81}, "HSE06": {"valence_band_top_eV": -0.24, "conduction_band_bottom_eV": 1.85}}, "host_static_permittivity_in_r²SCAN_principal_values": [10.2, 10.2, 10.2], "r²SCAN": {"moments_and_shares": "within VASP's atomic spheres", "by_charge": {"+2": {"nearest_atoms_Å": {"As": [2.48, 2.48, 2.51, 2.55], "Al": [2.9, 2.92, 2.92, 2.95, 2.96, 3.0]}, "largest_move_of_a_host_atom_Å": 0.12, "the_cell's_moment_μB": 4, "moment_on_the_guest_μB": 3.29, "highest_filled_orbital": {"eV": -0.03, "percent_on_the_guest": 56}, "lowest_empty_orbital": {"eV": 0.37, "percent_on_the_guest": 53}}, "+1": {"nearest_atoms_Å": {"As": [2.53, 2.53, 2.54, 2.54], "Al": [2.89, 2.9, 2.9, 2.91, 2.91, 2.91]}, "largest_move_of_a_host_atom_Å": 0.08, "the_cell's_moment_μB": 5, "moment_on_the_guest_μB": 3.53, "highest_filled_orbital": {"eV": 0.39, "percent_on_the_guest": 57}, "lowest_empty_orbital": {"eV": 2.11, "percent_on_the_guest": 30}}}}, "HSE06": {"moments_and_shares": "Hirshfeld's and Voronoi's, in our DFT code", "by_charge": {"+2": {"nearest_atoms_Å": {"As": [2.48, 2.48, 2.52, 2.56], "Al": [2.9, 2.92, 2.92, 2.95, 2.96, 3.01]}, "largest_move_of_a_host_atom_Å": 0.13, "the_cell's_moment_μB": 4, "moment_on_the_guest_μB": 3.56, "highest_filled_orbital": {"eV": -0.27, "percent_on_the_guest": 1}, "lowest_empty_orbital": {"eV": 0.89, "percent_on_the_guest": 43}}, "+1": {"no_atom_moved_in_this_functional": true, "nearest_atoms_Å": {"As": [2.53, 2.53, 2.54, 2.54], "Al": [2.89, 2.9, 2.9, 2.91, 2.91, 2.91]}, "largest_move_of_a_host_atom_Å": 0.08, "the_cell's_moment_μB": 5, "moment_on_the_guest_μB": 3.94, "highest_filled_orbital": {"eV": 0.19, "percent_on_the_guest": 28}, "lowest_empty_orbital": {"eV": 2.49, "percent_on_the_guest": 7}}}}, "DD-RSH-CAM": {"moments_and_shares": "Hirshfeld's and Voronoi's, in our DFT code", "by_charge": {"+2": {"nearest_atoms_Å": {"As": [2.49, 2.49, 2.54, 2.58], "Al": [2.92, 2.93, 2.93, 2.96, 2.97, 3.01]}, "largest_move_of_a_host_atom_Å": 0.14, "the_cell's_moment_μB": 4, "moment_on_the_guest_μB": 3.6, "highest_filled_orbital": {"eV": -0.27, "percent_on_the_guest": 1}, "lowest_empty_orbital": {"eV": 1.56, "percent_on_the_guest": 47}}, "+1": {"nearest_atoms_Å": {"As": [2.55, 2.55, 2.55, 2.55], "Al": [2.89, 2.9, 2.9, 2.9, 2.9, 2.91]}, "largest_move_of_a_host_atom_Å": 0.1, "the_cell's_moment_μB": 5, "moment_on_the_guest_μB": 4.11, "highest_filled_orbital": {"eV": 0.05, "percent_on_the_guest": 16}, "lowest_empty_orbital": {"eV": 2.66, "percent_on_the_guest": 4}}}}}, "structure": {"host": {"relaxed_in": "r²SCAN", "relaxed_by": "our DFT code", "cell": {"a": 5.679}, "sites": [["Al", "4a", 0, 0, 0], ["As", "4c", 0.25, 0.25, 0.25]], "starting_structure": "a measured one from the Crystallography Open Database"}, "defect_in_r²SCAN": {"supercell_vectors_Å": [[-8.518, 0.0, 8.518], [0.0, 8.518, 8.518], [-8.518, 8.518, 0.0]], "the_16_nearest_atoms_from_the_guest_by_charge_Å": {"+2": [["As", 1.48, 1.38, -1.43], ["As", -1.44, 1.38, 1.48], ["As", -1.41, -1.53, -1.41], ["As", 1.45, -1.51, 1.46], ["Al", 0.02, 2.9, 0.02], ["Al", 0.02, -0.05, -2.92], ["Al", -2.92, -0.04, 0.03], ["Al", 2.95, -0.05, 0.02], ["Al", 0.02, -0.05, 2.96], ["Al", 0.02, -3.0, 0.03], ["As", -1.42, 4.21, -1.42], ["As", 1.46, 4.21, 1.45], ["As", -1.42, 1.37, -4.25], ["As", -4.25, 1.37, -1.42], ["As", -4.25, -1.49, 1.45], ["As", 4.29, 1.37, 1.46]], "+1": [["As", 1.45, 1.47, -1.45], ["As", -1.47, -1.45, -1.46], ["As", -1.46, 1.47, 1.46], ["As", 1.47, -1.45, 1.48], ["Al", -0.01, -2.89, 0.0], ["Al", -0.01, 0.01, -2.9], ["Al", 2.9, 0.01, 0.01], ["Al", 0.0, 0.01, 2.91], ["Al", -2.91, 0.01, 0.0], ["Al", -0.01, 2.91, 0.0], ["As", 1.42, -4.25, -1.42], ["As", -1.43, -4.25, 1.43], ["As", 4.26, -1.42, -1.42], ["As", 1.42, -1.42, -4.26], ["As", -1.43, -1.42, 4.27], ["As", -4.27, -1.42, 1.43]]}}}, "notes": {"on all the methods": ["Charges from +4 to −2 were calculated, in a supercell of 54 atoms whose images lie 12.0 Å apart. There, at one mean-value k-point, away from Γ, VASP relaxed 102 defect structures with PBEsol, and then, with r²SCAN, the best at each charge that the defect held. A relaxation stops, often at its first step in the second functional, once it is predicted to gain under 4 meV more in the first or 8 meV in the second (16 after its first step), and that gain is counted. One that runs out of steps may have up to 50 meV left. The size correction (after Kumagai and Oba) uses a static permittivity of 10.3. Of the structures in PBEsol, 48 began from random places, at charges of +3, +2, +1 and 0. Where PBEsol left other forms near the best there, the lowest few were relaxed in r²SCAN too. That stage, with its finds carried to nearby charges, lowered the first supercell's own state by 0.14 eV at +2, 0.40 eV at +1, 0.47 eV at 0 and 0.57 eV at −1.", "Only its likeliest places and some random ones were calculated, so a lower one may have been missed.", "A guest that takes a host atom's site, and leaves that atom between the others, can count as this defect too, but the search often misses such forms. The values aren't compared with those of the two as separate defects, which may cost less.", "Only the nearest neighbours are listed, so longer bonds may be left out.", "Every value leaves out spin–orbit coupling, which in r²SCAN narrows the host's gap by 0.09 eV (5%).", "The host was relaxed with its symmetry kept. On a coarser k-mesh that both codes took, VASP's gap with the supercell's PAW files differs from our DFT code's in HSE06 by +0.011 eV (+0.5%), and in DD-RSH-CAM by +0.055 eV (+2.5%). The conduction-band bottom is set by our DFT code's gap, so depths below it from VASP's cells would change by as much against VASP's own.", "DD-RSH-CAM's share of exact exchange comes from the electronic permittivity in r²SCAN, and wasn't made self-consistent. Fitted to the screening in the random-phase approximation on r²SCAN's bands, its inverse range is 1.19 Å⁻¹.", "The search can still miss a lower structure. In 91 settled defects of a random sample, twelve further random starting structures at each charge that they held lowered the least energy at some Fermi level by over 0.1 eV in 11, in r²SCAN's first supercell. The median of those falls was 0.4 eV (17% of the gap), and the largest 1.9 eV. Counting unstable charges too, 27 of 424 states fell by over 0.1 eV. This record's values include no such further random structures.", "At a charge of +2, +1 and 0, the stage with random starts replaced the search's earlier state, for a gain of under 0.5 eV. That earlier state didn't go on to any larger supercell or hybrid, where it could be the lower. ", "To scale any error here, 0.1 eV is 4.8% of this crystal's gap in HSE06. The tests and other runs of ours that the methods' notes cite mostly used earlier builds of the programs."], "on r²SCAN": ["Aligned by the mean electrostatic potential, HSE06's valence-band top lies 0.24 eV below r²SCAN's, and its conduction-band bottom 0.05 eV above r²SCAN's, whose gap is 1.81 eV with the supercell's settings. Unless it is said below, a deep level stays put while those edges move, so its depth changes by that edge's shift.", "With r²SCAN, VASP also relaxed the states that are stable or nearly so in a larger supercell, of 128 atoms whose images lie 16.1 Å apart, and corrected them likewise. That changed their energies by +0.03 eV at +2, −0.02 eV at +1 and −0.05 eV at 0. The results include those changes, while the structures are the first cell's. Any other charge takes the change of the nearest one that was repeated. Counting from the valence-band top, the first cell alone gave (+2/+1) at 0.18 eV; (+1/0) not settled.", "The level (+1/0) isn't given: a further electron may well be held like the one before it, but this method can't show how deeply. It isn't known whether the defect can turn negative.", "At a charge of +2, with four unpaired electrons and 96% of the atoms' spin on one Cr, it has 4 As at 2.48 to 2.55 Å and 6 Al at 2.90 to 3.00 Å. At a charge of +1, with five unpaired electrons and 94% of the atoms' spin on one Cr, it has 4 As at 2.53 Å and 6 Al at 2.89 to 2.91 Å.", "From its element at 0 K, whatever else that would form, it costs 0.02 eV less.", "Where Cr has a partly filled d or f shell, its levels are less sure, since r²SCAN misplaces such a shell. That near the valence-band top, and at so high a charge, (+2/+1) may not lie in the gap at all, given the error of the correction for the cell's size.", "These further numbers aren't settled. By r²SCAN's own states, at +4, +3, +2, +1, 0, −1 and −2, (+1/0) lies 0.01 eV inside the conduction band.", "These numbers aren't settled, and are only for information. With the Fermi level at the valence-band top, the formation energy came out at 2.64 eV or less at a charge of 0. A bound isn't a run's energy, but that of the next charge with a weakly bound carrier added.", "With the Fermi level at the valence-band top, the formation energy is 5.25 eV at a charge of −1 and 8.19 eV at −2. By these runs those charges are never stable, and in a larger cell the defect may not keep them.", "No formation energy is given at a charge of +4, where the spin that lay lowest in PBEsol had some of its charge in a band, so that the one that was kept may be an excited state.", "At a charge of +3, where it isn't stable, the last carriers may be the band's own, which only so small a cell holds near the defect. The size correction reaches 1.9 eV in the first supercell, so the energy at a charge of +3 is less sure. The level (+2/+1) lies inside r²SCAN's own valence band, and would leave the gap if it moved with that edge to HSE06's.", "The chemical potentials rest on energies at 0 K in r²SCAN, by our DFT code, of the elements, the host and any competing phases, each relaxed within its symmetry and searched for lower magnetic states in small cells. Those phases were picked from lists of known and predicted crystals by earlier calculations and learned potentials' estimates, so one may have been missed. Unmeasured cells that seem to be only the host with a little of the guest weren't counted.", "The potentials depend on a compound of which our lists have no measured structure. If it isn't really so stable, the defect would usually cost less."], "on HSE06": ["Our DFT code then relaxed the perfect cell and eight of the defect's structures in HSE06, on the same lattice. The perfect cell's atoms hardly moved. The valence-band top is the perfect cell's highest level, moved by HSE06's step from its k-point to the true top, and the gap of 2.1 eV is HSE06's by our DFT code.", "At each structure's end our DFT code searched for a lower electronic state, with the net spin free. The atoms were held in that search, so it can miss a state that is lower only once they have moved. For the states that count it found none more than 0.03 eV lower.", "With r²SCAN, VASP also relaxed the states that are stable or nearly so in a larger supercell, of 128 atoms whose images lie 16.1 Å apart, and corrected them likewise. That changed their energies by +0.03 eV at +2, −0.02 eV at +1 and −0.05 eV at 0. HSE06 wasn't run in that cell, and its energies at those charges are given the same changes. Any other charge takes the change of the nearest one that was repeated.", "As the Fermi level rises through the gap, the defect's charge goes from +2 to +1, then 0. (+2/+1) lies 0.01 eV above the valence-band top and 2.08 eV below the conduction-band bottom. (+1/0) isn't settled: at a charge of 0, a further electron may well be held like the one before it, but this method can't show by how much. It isn't known whether the defect can turn negative.", "Counting from the valence-band top, the study from r²SCAN's energies, in the same gap, has (+2/+1) at 0.14 eV; (+1/0) not settled.", "At a charge of +2, with four unpaired electrons and 87% of the atoms' spin on one Cr, it has 4 As at 2.48 to 2.56 Å and 6 Al at 2.90 to 3.01 Å. At a charge of +1, with five unpaired electrons and 79% of the atoms' spin on one Cr, it has 4 As at 2.53 Å and 6 Al at 2.89 to 2.91 Å.", "In HSE06 some of the charge is in a band at a charge of +4, so that state is left out.", "The defect's own relaxation in HSE06 gained 0.00 eV at +3, 0.00 eV at +2, 0.00 eV at +1, 0.01 eV at 0, 0.02 eV at −1 and 0.03 eV at −2.", "Where Cr has a partly filled d or f shell, its levels are less sure, since its starting structures and spins come from semilocal functionals, and a hybrid too can misplace such a shell. That near the valence-band top, and at so high a charge, (+2/+1) may not lie in the gap at all, given the error of the correction for the cell's size.", "These further numbers aren't settled. By HSE06's own states, at +4, +3, +2, +1, 0, −1 and −2, (+1/0) lies 0.06 eV inside the conduction band. The energy of so spread an electron depends on the cell. At its one k-point, the perfect crystal's lowest empty level lies 0.57 eV above the conduction-band bottom, and the electron gains up to 0.11 eV by exchange with itself."], "on DD-RSH-CAM": ["Our DFT code then relaxed the perfect cell and eight of the defect's structures in DD-RSH-CAM, on the same lattice. The perfect cell's atoms hardly moved. The valence-band top is the perfect cell's highest level, moved by DD-RSH-CAM's step from its k-point to the true top, and the gap of 2.2 eV is DD-RSH-CAM's by our DFT code. DD-RSH-CAM's share of exact exchange falls from 100% at short range to 12% at long range, which is the inverse of the crystal's electronic permittivity, and is half way between at 0.4 Å.", "At each structure's end our DFT code searched for a lower electronic state, with the net spin free. The atoms were held in that search, so it can miss a state that is lower only once they have moved. For the states that count it found none more than 0.03 eV lower.", "With r²SCAN, VASP also relaxed the states that are stable or nearly so in a larger supercell, of 128 atoms whose images lie 16.1 Å apart, and corrected them likewise. That changed their energies by +0.03 eV at +2, −0.02 eV at +1 and −0.05 eV at 0. DD-RSH-CAM wasn't run in that cell, and its energies at those charges are given the same changes. Any other charge takes the change of the nearest one that was repeated.", "It isn't known whether the defect can turn negative.", "Counting from the valence-band top, the study from r²SCAN's energies, in HSE06's gap of 2.1 eV, has (+2/+1) at 0.14 eV; (+1/0) not settled. That puts (+2/+1) 1.95 eV below HSE06's conduction-band bottom.", "At a charge of +2, with four unpaired electrons and 89% of the atoms' spin on one Cr, it has 4 As at 2.49 to 2.58 Å and 6 Al at 2.92 to 3.01 Å. At a charge of +1, with five unpaired electrons and 82% of the atoms' spin on one Cr, it has 4 As at 2.55 Å and 6 Al at 2.89 to 2.91 Å.", "In DD-RSH-CAM some of the charge is in a band at a charge of +4, +3, −1 and −2, so those are left out.", "The defect's own relaxation in DD-RSH-CAM gained 0.02 eV at +2, 0.01 eV at +1 and 0.02 eV at 0.", "Of that relaxation, 0.03 eV is the correction for the cell's size, mostly for the ions' polarisation beyond it. The motion and its forces are only those within the cell. By the forces that set off that motion, the phonons' mean energy is 41 meV, and so the Huang–Rhys factor is 5.1. That makes the band 0.22 eV wide at half its height in the cold, and 0.27 eV at 300 K. The two states' parabolas cross 4.1 eV up, which is the classical barrier to capture without light. Any error in DD-RSH-CAM's gap passes into these energies. Stiff modes rule the phonons' mean energy, so the Huang–Rhys factor is a lower bound. This isn't the light of a transition within Cr's own d or f shells, which wasn't calculated. This hybrid's light, as it's calculated here, wasn't checked against measurement.", "Where Cr has a partly filled d or f shell, its levels are less sure, since its starting structures and spins come from semilocal functionals, and a hybrid too can misplace such a shell. That near the valence-band top, and at so high a charge, (+2/+1) may not lie in the gap at all, given the error of the correction for the cell's size.", "These further numbers aren't settled. By DD-RSH-CAM's own states, at +4, +3, +2, +1, 0, −1 and −2, (+1/0) lies 0.01 eV inside the conduction band. The energy of so spread an electron depends on the cell. At its one k-point, the perfect crystal's lowest empty level lies 0.56 eV above the conduction-band bottom, and the electron gains up to 0.21 eV by exchange with itself."]}, "run_times": ["HSE06 single point, with a search for lower states, in our DFT code (54 atoms): 189 s on 8 vCPUs (AMD EPYC).", "HSE06 relaxation, with a search for lower states, in our DFT code, 9 runs (54 to 55 atoms): 86 to 985 s each on 8 vCPUs (AMD EPYC, Intel Xeon).", "HSE06 band edges of the host in our DFT code (2 atoms): 9 s on 16 vCPUs (Intel Xeon).", "DD-RSH-CAM single point, with a search for lower states, in our DFT code, 2 runs (54 to 55 atoms): 197 to 1,004 s each on 8 vCPUs (AMD EPYC, Intel Xeon).", "DD-RSH-CAM relaxation, with a search for lower states, in our DFT code, 10 runs (54 to 55 atoms): 96 to 2,291 s each on 8 vCPUs (AMD EPYC, Intel Xeon).", "DD-RSH-CAM band edges of the host in our DFT code (2 atoms): 14 s on 16 vCPUs (Intel Xeon).", "HSE06 single point of a reference in our DFT code (2 atoms): 29 s on 8 vCPUs (AMD EPYC).", "r²SCAN single point, with a search for lower states, in our DFT code, 3 runs (54 to 55 atoms): 71 to 148 s each on 8 vCPUs (Intel Xeon).", "r²SCAN single point of a reference in our DFT code (2 atoms): 8 s on 8 vCPUs (AMD EPYC)."]}